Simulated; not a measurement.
{"material": "amorphous La₀.₆Ta₀.₄O₁.₉ on monolayer MoS₂", "family": "amorphous insulators on monolayer channels", "design": {"channel": "MoS2", "host": "La", "guest": "Ta", "share": 0.4, "nitrogen": 0}, "what": "one cell of amorphous La₀.₆Ta₀.₄O₁.₉", "formula": "La19Ta13O61", "method": "Quenched from the melt with the learned potential PET-MAD, which also gave the vibrations, and relaxed with its cell in r²SCAN (our DFT code). The gap with vibrations is from one snapshot, so its difference from the gap at rest is noisy. A gap is at Γ. It passes over one filled level for every 20 anions, and up to as many empty ones that are spread over fewer than ten atoms. The optical permittivity is from r²SCAN in VASP.", "check_against_measurements": {"summary": "This method failed its check, against 20 barriers for holes by photoemission on MoS₂ and WS₂ of one or more layers. A change of insulator was 1.31 eV off (root mean square), where 0.5 was allowed and predicting no change gives 1.28. The values were 1.0 eV off, and the worst, one each of TiO₂ and ZnO, 2.5 eV. Three changes of channel on silica were 0.95 eV off, against 0.57. Six conduction edges by internal photoemission were from 0.4 eV too low to 1.4 eV too high. These figures are from before hydrogen was tethered to the anions in the melt. The channel's gap, which the barrier for electrons subtracts, is unchecked, as are the density, the permittivity and the bonds.", "properties": {}}, "caveats": ["By our own rule, a cell is partly crystallised if its cations' strongest Bragg peak is over half a perfect crystal's. Glassy ones have 0.15 to 0.4 of it, and some lie between.", "The hybrid's gaps of these glasses can miss those of real films by about 2 eV either way. Silica's is 9.9 eV against a measured 8.9 (Afanas'ev and Stesmans, 2000)."], "quench_ps": 13.8, "partly_crystallised": false, "density_g_cm3": 6.702, "optical_permittivity_zz": 4.035, "gap_ev": {"r2scan": 4.341, "hse06": 5.398, "dielectric_dependent_pbe0": 6.133, "dielectric_dependent_pbe0_with_vibrations": 5.879}, "cations": {"La": {"anions_around": 7.158, "median_bond_angstrom": 2.492}, "Ta": {"anions_around": 5.385, "median_bond_angstrom": 1.951}}, "largest_force_left_ev_angstrom": 0.041, "structure_from_learned_potential": {"lattice_angstrom": [[11.367, 0.0, 0.0], [0.0, 11.367, 0.0], [0.0, 0.0, 11.367]], "sites_fractional": [["Ta", 0.7578, 0.0569, 0.0054], ["La", 0.553, 0.9623, 0.2108], ["O", 0.938, 0.4582, 0.0173], ["La", 0.6755, 0.7952, 0.5005], ["O", 0.4554, 0.4355, 0.5557], ["O", 0.7577, 0.0557, 0.17], ["O", 0.1344, 0.2315, 0.4924], ["La", 0.2362, 0.143, 0.3332], ["O", 0.7142, 0.3135, 0.7377], ["Ta", 0.4073, 0.3972, 0.3984], ["O", 0.3911, 0.2974, 0.2493], ["O", 0.5329, 0.1722, 0.0747], ["La", 0.5081, 0.0983, 0.509], ["O", 0.9762, 0.6741, 0.2], ["O", 0.4857, 0.7775, 0.1739], ["O", 0.0887, 0.9895, 0.2507], ["O", 0.2258, 0.7857, 0.3917], ["O", 0.0213, 0.5761, 0.7871], ["O", 0.808, 0.7366, 0.6524], ["O", 0.8782, 0.7614, 0.4129], ["La", 0.685, 0.4186, 0.5299], ["O", 0.6174, 0.3956, 0.0846], ["Ta", 0.833, 0.661, 0.2765], ["O", 0.544, 0.1504, 0.7036], ["Ta", 0.7175, 0.1472, 0.6936], ["O", 0.0828, 0.2846, 0.9419], ["Ta", 0.9833, 0.2228, 0.5603], ["O", 0.1784, 0.4921, 0.0637], ["O", 0.7972, 0.553, 0.4061], ["O", 0.6974, 0.5092, 0.8831], ["La", 0.5462, 0.9415, 0.8115], ["Ta", 0.334, 0.8624, 0.5028], ["Ta", 0.553, 0.2809, 0.1994], ["Ta", 0.0792, 0.3526, 0.0856], ["O", 0.6495, 0.927, 0.0074], ["O", 0.0471, 0.7506, 0.6098], ["La", 0.0448, 0.8827, 0.4326], ["O", 0.3706, 0.3484, 0.9939], ["O", 0.044, 0.3416, 0.6707], ["La", 0.578, 0.3247, 0.8927], ["La", 0.3013, 0.161, 0.9835], ["Ta", 0.1752, 0.9393, 0.1189], ["O", 0.7702, 0.5499, 0.154], ["O", 0.8209, 0.5048, 0.6772], ["O", 0.8869, 0.3214, 0.4783], ["La", 0.2266, 0.9701, 0.7629], ["O", 0.8947, 0.1613, 0.7024], ["O", 0.1756, 0.2416, 0.1595], ["O", 0.6788, 0.1141, 0.8664], ["O", 0.2383, 0.6253, 0.8752], ["O", 0.9502, 0.0717, 0.4831], ["Ta", 0.1476, 0.6728, 0.7296], ["Ta", 0.7244, 0.6302, 0.7694], ["O", 0.4276, 0.5871, 0.0533], ["O", 0.454, 0.7421, 0.4798], ["O", 0.8235, 0.7189, 0.8836], ["O", 0.8865, 0.9867, 0.9456], ["O", 0.1988, 0.9669, 0.5467], ["O", 0.3758, 0.9845, 0.8918], ["La", 0.2524, 0.327, 0.6534], ["Ta", 0.8003, 0.3832, 0.1156], ["La", 0.7927, 0.1302, 0.3518], ["La", 0.0291, 0.6563, 0.9936], ["O", 0.5588, 0.4206, 0.3397], ["O", 0.0879, 0.8066, 0.8362], ["O", 0.3852, 0.9769, 0.3884], ["O", 0.5845, 0.72, 0.8196], ["O", 0.6556, 0.963, 0.4016], ["O", 0.2146, 0.5464, 0.6397], ["O", 0.3587, 0.2479, 0.4714], ["O", 0.9462, 0.3236, 0.1909], ["O", 0.6972, 0.1921, 0.5315], ["La", 0.6229, 0.6811, 0.0502], ["La", 0.9027, 0.8735, 0.766], ["La", 0.9083, 0.3703, 0.8224], ["O", 0.7201, 0.9739, 0.6724], ["O", 0.4365, 0.9392, 0.6242], ["O", 0.7306, 0.3021, 0.2462], ["O", 0.1858, 0.776, 0.1059], ["O", 0.4136, 0.4718, 0.8154], ["O", 0.7183, 0.7659, 0.2277], ["O", 0.5735, 0.1584, 0.3115], ["La", 0.9499, 0.5789, 0.5526], ["La", 0.3264, 0.6811, 0.2405], ["O", 0.3017, 0.5114, 0.359], ["La", 0.4286, 0.6181, 0.6633], ["O", 0.2824, 0.7753, 0.6675], ["Ta", 0.3288, 0.5049, 0.9583], ["O", 0.6257, 0.6025, 0.6221], ["O", 0.3156, 0.0127, 0.1559], ["O", 0.7909, 0.2605, 0.998], ["O", 0.2576, 0.1747, 0.7758], ["O", 0.1421, 0.0126, 0.9802]]}, "structure_after_r2scan": {"lattice_angstrom": [[11.697, 0.261, 0.089], [0.261, 11.173, 0.237], [0.089, 0.237, 11.324]], "sites_fractional": [["Ta", 0.765, 0.0682, 0.003], ["La", 0.5688, 0.9502, 0.2084], ["O", 0.9306, 0.4609, 0.0185], ["La", 0.6603, 0.772, 0.4849], ["O", 0.4725, 0.4321, 0.5638], ["O", 0.7675, 0.0567, 0.1694], ["O", 0.1245, 0.2105, 0.492], ["La", 0.2417, 0.1454, 0.3335], ["O", 0.706, 0.3333, 0.7286], ["Ta", 0.4022, 0.3974, 0.4172], ["O", 0.3869, 0.3086, 0.2635], ["O", 0.506, 0.2164, 0.0676], ["La", 0.5093, 0.0936, 0.5142], ["O", 0.919, 0.7345, 0.1295], ["O", 0.5063, 0.7607, 0.1716], ["O", 0.0959, 0.992, 0.2622], ["O", 0.2368, 0.7995, 0.3894], ["O", 0.0456, 0.5511, 0.7984], ["O", 0.7976, 0.763, 0.6315], ["O", 0.963, 0.6952, 0.3615], ["La", 0.6816, 0.4311, 0.5206], ["O", 0.6186, 0.4147, 0.083], ["Ta", 0.8352, 0.6766, 0.2582], ["O", 0.5402, 0.1593, 0.7069], ["Ta", 0.7074, 0.1643, 0.6931], ["O", 0.0679, 0.2762, 0.9376], ["Ta", 0.9743, 0.2136, 0.5545], ["O", 0.1637, 0.4833, 0.052], ["O", 0.7787, 0.5836, 0.4118], ["O", 0.7227, 0.5168, 0.8818], ["La", 0.5562, 0.9502, 0.822], ["Ta", 0.3324, 0.8629, 0.5119], ["Ta", 0.5447, 0.2975, 0.2056], ["Ta", 0.068, 0.3469, 0.0776], ["O", 0.6502, 0.9507, 0.0134], ["O", 0.0602, 0.6999, 0.5853], ["La", 0.0532, 0.8682, 0.4343], ["O", 0.3334, 0.3548, 0.9035], ["O", 0.0306, 0.3453, 0.6503], ["La", 0.5787, 0.338, 0.8939], ["La", 0.2989, 0.1568, 0.9813], ["Ta", 0.1841, 0.93, 0.1358], ["O", 0.7684, 0.5532, 0.1655], ["O", 0.8371, 0.5207, 0.6686], ["O", 0.8849, 0.32, 0.4639], ["La", 0.2376, 0.9406, 0.7824], ["O", 0.8839, 0.1691, 0.7], ["O", 0.1773, 0.2403, 0.1525], ["O", 0.6761, 0.1359, 0.871], ["O", 0.2489, 0.6405, 0.8794], ["O", 0.9383, 0.0579, 0.4925], ["Ta", 0.1488, 0.6518, 0.7192], ["Ta", 0.7427, 0.6443, 0.7611], ["O", 0.3945, 0.5496, 0.1003], ["O", 0.4496, 0.7349, 0.4754], ["O", 0.8521, 0.7222, 0.854], ["O", 0.8825, 0.9903, 0.9293], ["O", 0.1913, 0.9509, 0.5608], ["O", 0.3852, 0.9794, 0.9052], ["La", 0.2317, 0.3061, 0.6666], ["Ta", 0.7995, 0.3863, 0.1181], ["La", 0.7834, 0.1247, 0.354], ["La", 0.0273, 0.6649, 0.9801], ["O", 0.5438, 0.4308, 0.3369], ["O", 0.0849, 0.7966, 0.8061], ["O", 0.381, 0.9884, 0.4021], ["O", 0.6083, 0.734, 0.8272], ["O", 0.6498, 0.9694, 0.4162], ["O", 0.248, 0.5192, 0.6709], ["O", 0.3503, 0.2486, 0.4878], ["O", 0.9397, 0.3156, 0.1908], ["O", 0.6863, 0.2045, 0.5275], ["La", 0.5876, 0.6308, 0.0297], ["La", 0.899, 0.894, 0.7428], ["La", 0.9035, 0.3764, 0.819], ["O", 0.7199, 0.9914, 0.6888], ["O", 0.4356, 0.928, 0.6335], ["O", 0.7218, 0.3074, 0.249], ["O", 0.1976, 0.764, 0.1301], ["O", 0.4677, 0.533, 0.8819], ["O", 0.726, 0.7963, 0.2769], ["O", 0.5689, 0.157, 0.2993], ["La", 0.9603, 0.5404, 0.5157], ["La", 0.3482, 0.6787, 0.2634], ["O", 0.2904, 0.5128, 0.3919], ["La", 0.4355, 0.6098, 0.6782], ["O", 0.2843, 0.7558, 0.6612], ["Ta", 0.3179, 0.5104, 0.965], ["O", 0.6285, 0.6061, 0.6301], ["O", 0.3195, 0.0041, 0.1645], ["O", 0.7894, 0.2632, 0.002], ["O", 0.2375, 0.1455, 0.7818], ["O", 0.1509, 0.9959, 0.9891]]}, "run_times": ["r²SCAN and HSE06 on the channel in our DFT code, 2 runs (3 to 12 atoms): 8 to 30 s each on 16 vCPUs (AMD EPYC, Intel Xeon).", "melt, quench and vibrations of the glass with PET-MAD, 6 runs (93 atoms): 707 to 1,874 s each on 4 vCPUs (AMD EPYC, Intel Xeon).", "r²SCAN relaxation of the glass in our DFT code, 6 runs (93 atoms): 169 to 746 s each on 16 vCPUs (AMD EPYC, Intel Xeon).", "levels of the glass in our DFT code, once with HSE06 and twice with dielectric-dependent PBE0, 6 runs (93 atoms): 213 to 417 s each on 16 vCPUs (AMD EPYC, Intel Xeon).", "melt and quench of the film with PET-MAD, 16 runs (116 atoms): 1,809 to 2,712 s each on 4 vCPUs (AMD EPYC).", "relaxation of the sheet on the film with PET-MAD and D3, 16 runs (152 atoms): 348 to 884 s each on 4 vCPUs (AMD EPYC).", "r²SCAN+rVV10 relaxation of the stack in our DFT code, 16 runs (152 atoms): 69 to 183 s each on 16 vCPUs (AMD EPYC, Intel Xeon)."]}